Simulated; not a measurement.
{"formula": "Y5FeAg2", "space_group": "Pbam", "property": "magnetic ordering temperature, exchange couplings and magnons", "method": {"name": "r²SCAN linear response, with a classical Monte Carlo", "program": "The DFT code and UppASD 6.0.2"}, "notes": ["The spins are turned slightly, with all the electrons free to relax, and the energy is mapped on E = −Σ J e·e over pairs of unit vectors, so a positive J favours parallel spins.", "The response is on a k-mesh of 256 points, with 172 empty bands and a smearing of 0.1 eV.", "The Curie–Weiss temperature is much rougher than an ordering temperature, and can have the wrong sign where couplings compete.", "A coupling's neighbours are the number of such pairs that an atom of its first site has, on average.", "An element's sites are numbered as they come in the structure.", "The remaining notes are on the crystal's structure and ground state.", "r²SCAN puts the magnetic metals Cr, Fe and Co too low in energy beside many of their compounds, so one that has been made can seem unstable, most of all where that element is among its competing phases.", "r²SCAN can give a metal moments that are too large, or that the real one lacks, and can choose the wrong order."], "caution": "Some of these results are doubtful; see the notes after them.", "structure": {"cell": {"a": 6.899, "b": 11.814, "c": 5.009}, "sites": [["Y", "2a", 0, 0, 0], ["Y", "4g", 0.1397, 0.2944, 0], ["Y", "4h", 0.1766, 0.5927, 0.5], ["Fe", "2c", 0, 0.5, 0], ["Ag", "4h", 0.1001, 0.8522, 0.5]], "relaxed_in": "r²SCAN", "starting_structure": "a guess, made by putting other elements into a known structure and scaling its cell"}, "values": {"neel_temperature_K": 50, "mean_field_temperature_K": 75, "curie_weiss_temperature_K": 0.45, "model_keeps_the_order": true, "magnon_bandwidth_meV": 28, "slowest_magnon_speed_km_per_s": 4.0, "mean_spins_within_spheres_μB": {"Fe": 2.26}, "chief_couplings": [{"pair": "Fe–Fe", "distance_Å": 5.01, "neighbours": 2, "spins": "parallel", "J_meV": 5.52}, {"pair": "Fe–Fe", "distance_Å": 6.84, "neighbours": 4, "spins": "opposed", "J_meV": -2.07}, {"pair": "Fe–Fe", "distance_Å": 6.9, "neighbours": 2, "spins": "parallel", "J_meV": -0.33}, {"pair": "Fe–Fe", "distance_Å": 8.48, "neighbours": 8, "spins": "opposed", "J_meV": -0.17}, {"pair": "Fe–Fe", "distance_Å": 10.02, "neighbours": 2, "spins": "parallel", "J_meV": -0.66}]}, "ground_state": {"method": "r²SCAN", "program": "dft", "energy_above_hull_meV_per_atom": 101, "magnetic_order": "antiferromagnetic"}, "notes_on_the_results": {"notes": ["In this calculation it is a metal. The moments on Y2 (0.12 μB) and Y3 (0.15 μB) count as induced, and not as spins.", "All of one atom's couplings add up to: Fe +19.4 meV. In such a sum each counts as positive where it favours this order. The model fades them out between 7 and 14 Å, and each sum is of the faded ones, though the chief couplings are given whole. In the model, parallel spins lie 9.6 meV per spin above this order, with the structure held.", "In the model this order is stable against every small turn, so no spiral, canting or other order lies lower.", "The magnons are from linear spin-wave theory without anisotropy. The higher magnons would be broadened by the electrons' spin flips."]}, "run_times": {"this_property": ["r²SCAN single point (16 atoms, 40 k-points, spin-polarised, light settings): 16 s on 16 vCPUs (Intel Xeon).", "r²SCAN single point with exchange couplings (16 atoms, 256 k-points, spin-polarised): 18 min on 16 vCPUs (AMD EPYC).", "UppASD, classical Heisenberg Monte Carlo temperature scan with the model's ground state and spin waves (2 spins and 58 couplings per cell, supercells of some thousands of spins): 35 s on 16 vCPUs (AMD EPYC).", "Together these used 5.1 vCPU-hours."]}}